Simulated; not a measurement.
{"formula": "Ti2Pd8Zn", "space_group": "C2/m", "property": "optical response and colour of a metal", "method": {"name": "r²SCAN", "program": "dft", "known_error": "In our tests on 21 metals, its reflectance near 633 nm missed the measured one by 4 percentage points in the median, but by 19 to 28 in copper, TiN and AuAl₂, and in an earlier test by 38 in VN."}, "notes": ["The spectrum is that of independent particles, without local fields or spin–orbit coupling. The free electrons' damping isn't calculated, but taken as 0.1 eV. The transitions between bands are smeared by 0.1 eV, and their lifetimes, which would smooth peaks and dips, are left out.", "A reflectance is a flat surface's at normal incidence, and the colour is that of its mirror reflection in daylight. They and ε are means over polarisations. The film is free-standing and has that mean ε, and the sunlight is AM1.5G. The sphere is far smaller than the wavelength, and a value for a range is a mean over photon energy.", "The lowest plasmon is taken as the first energy at which ε₁ rises through zero with an ε₂ under 2, or under 5 if that zero is sharp. The strongest peak of energy loss can lie far higher. Over 8 eV ε₁ often grazes zero, so the plasmon can be many eV wide, and another zero could have counted. Its energy hasn't been tested against measurement."], "structure": {"cell": {"a": 13.862, "b": 3.951, "c": 6.228, "beta": 105.97}, "sites": [["Ti", "4i", 0.2816, 0, 0.3357], ["Pd", "4i", 0.0994, 0, 0.4605], ["Pd", "4i", 0.1769, 0, 0.9184], ["Pd", "4i", 0.3506, 0, 0.7922], ["Pd", "4i", 0.4581, 0, 0.2665], ["Zn", "2a", 0, 0, 0]], "relaxed_in": "r²SCAN", "starting_structure": "a calculated one from the Alexandria database"}, "values": {"unscreened_plasma_energy_of_free_electrons_eV": 3.16, "least_unscreened_plasma_energy_over_polarisations_eV": 3.0, "polarisation_of_plasmon_and_onset": "none, as they are those of the mean ε", "lowest_plasmon_eV": 9.07, "interband_onset_eV": null, "reflectance_percent": {"450 nm": 62, "550 nm": 59, "633 nm": 59, "650 nm": 59}, "permittivity_at_633_nm": {"ε1": 0.62, "ε2": 28}, "interband_ε2": {"0.5 eV": 85, "0.75 eV": 56, "1 eV": 42, "1.25 eV": 36, "1.5 eV": 32, "2 eV": 28, "3 eV": 19, "5 eV": 6.3}, "colour_CIELAB": {"L*": 81, "a*": 1, "b*": -2, "C*": 2}, "sunlight_absorbed_by_an_opaque_piece_percent": 38, "daylight_through_a_10_nm_film_percent": 15, "width_of_hyperbolic_range_eV": 0.0, "absorption_of_a_small_sphere_in_water_um2_per_um3": {"400 to 700 nm": 10, "700 to 1350 nm": 4.0}, "mean_interband_ε2_from_800_to_2500_nm": 47}, "ground_state": {"method": "r²SCAN", "program": "dft", "energy_above_hull_meV_per_atom": 90, "magnetic_order": "none"}, "notes_on_the_results": {"notes": ["The free electrons' plasma energy is 3.16 eV (3.3 at 17° from c, 3.2 along b and 3.0 at 33° from a). The mean ε₁ first rises through zero at 1.11 eV, but with an ε₂ of 39 that is too damped to count as a plasmon. The lowest zero that is sharp, or has little loss, is the plasmon at 9.07 eV.", "The mean ε₂ of the transitions between bands is already over 1 at 0.3 eV, the lowest energy that is looked at, so no onset is given. A clear window, in which it stays under 1 just above the plasmon, is looked for only where the plasmon lies under 5 eV.", "At 633 nm, by axis, ε is −1.8 + 27i at 20° from c, −1.2 + 31i along b and 4.8 + 27i at 36° from a. Depending on the polarisation, the reflectance runs from 57 to 61%, a contrast of 5 points by the unrounded values.", "The absorption of a small sphere of it in water has no strong, clear peak between 0.5 and 5 eV, but rises to 85 μm² per μm³ by 5 eV. The sphere's plasmon needs ε₁ near −3.5 and a small ε₂.", "From 1.71 eV to 2.58 eV, ε₁ is negative for one polarisation and positive for another, and that is the widest of several such stretches. But to count as hyperbolic it has to be larger in size than ε₂ in both, and no such range is 0.05 eV wide. Within that stretch it comes nearest at 2.20 eV, where ε is −4.4 + 29i along b and 4.1 + 28i at 44° from a."]}, "run_times": {"this_property": ["r²SCAN single point with independent-particle optics (11 atoms, 392 k-points, 196-point k-mesh for the optics, 193 bands, k·p interpolation between the k-points): 76 s on 16 vCPUs (Intel Xeon)."]}}